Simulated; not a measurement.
{"formula": "Sb3SeS3", "space_group": "P-1", "property": "Mössbauer parameters", "of": {"nucleus": "121Sb"}, "method": {"name": "r²SCAN+rVV10", "program": "dft", "known_error": "In our tests its isomer shifts missed 16 measured ones by 0.5 mm/s on average, and its quadrupole couplings missed 83 measured ones of various elements, three of them Sb's, by 10% in the median."}, "notes": ["The parameters are for atoms at rest. Velocities are for the γ ray of 37.13 keV. The coupling is eQVzz, for the ground level's tabulated quadrupole moment Q of −543 mb (Stone, IAEA, INDC(NDS)-0833, 2021). A site's number counts its element's sites in the structure's order.", "The isomer shift is against InSb, from the density at the nucleus by a straight line that is fitted to the measured shifts of 16 sites. In our tests that line put InSb itself at +0.47 mm/s, and not at zero. How well it ranks similar crystals hasn't been tested.", "Spin–orbit coupling is left out, which can move the gradients at and beside Sb. In our tests it moved some heavy elements' by next to nothing, and Bi's in Bi₂Se₃ by over half."], "caution": "Some of these results are doubtful; see the notes after them.", "values": {"sites": {"Sb1": {"isomer_shift_mm_per_s": -5.87, "quadrupole_coupling_mm_per_s": 8.71, "Vzz_1e21_V_per_m2": -19.9, "asymmetry": 0.64, "Vzz_axis": "at 41° to its shortest bond (to S)"}, "Sb2": {"isomer_shift_mm_per_s": -4.7, "quadrupole_coupling_mm_per_s": -7.15, "Vzz_1e21_V_per_m2": 16.3, "asymmetry": 0.08, "Vzz_axis": "at 44° to its shortest bond (to S)"}, "Sb3": {"isomer_shift_mm_per_s": -4.66, "quadrupole_coupling_mm_per_s": -4.95, "Vzz_1e21_V_per_m2": 11.3, "asymmetry": 0.71, "Vzz_axis": "at 37° to its shortest bond (to S)"}}, "mean_isomer_shift_mm_per_s": -5.07}, "structure": {"cell": {"a": 6.264, "b": 7.832, "c": 8.248, "alpha": 88.68, "beta": 88.69, "gamma": 73.18}, "sites": [["Sb", "2i", 0.2327, 0.3054, 0.1444], ["Sb", "2i", 0.2638, 0.3205, 0.6832], ["Sb", "2i", 0.2583, 0.8072, 0.1735], ["Se", "2i", 0.2084, 0.0671, 0.3726], ["S", "2i", 0.1848, 0.5876, 0.368], ["S", "2i", 0.1859, 0.5831, 0.8612], ["S", "2i", 0.2046, 0.1036, 0.8916]], "relaxed_in": "r²SCAN+rVV10", "starting_structure": "a calculated one from the Alexandria database"}, "ground_state": {"method": "r²SCAN+rVV10", "program": "dft", "energy_above_hull_meV_per_atom": 97, "magnetic_order": "none"}, "notes_on_the_results": {"notes": ["At Sb3, a coarser mesh of k-points changes the quadrupole coupling by 0.38 mm/s.", "By Löwdin's projections, Sb1's valence shell holds 1.88 s and 2.43 p electrons, of which the p orbital along the axis of Vzz holds 0.92 electrons, and the two across it 0.75 each on average; Sb2's valence shell holds 1.82 s and 2.54 p electrons, of which the p orbital along the axis of Vzz holds 0.71 electrons, and the two across it 0.91 each on average; Sb3's valence shell holds 1.83 s and 2.61 p electrons, of which the p orbital along the axis of Vzz holds 0.76 electrons, and the two across it 0.92 each on average. These counts move charge from anions to cations, so they compare only between sites with like neighbours, and to about 0.03 electron. In our tests such counts followed large changes of a gradient, but not always those of about 10%. In a few test crystals an s electron was worth about −19 mm/s of shift, and a p electron +1."]}, "run_times": {"this_property": ["r²SCAN+rVV10 single point with electric field gradients, 2 runs (14 atoms): 20 s (240 k-points) and 35 s (504 k-points) on 16 vCPUs (AMD EPYC).", "r²SCAN+rVV10 single point (14 atoms, 240 k-points): 35 s on 16 vCPUs (AMD EPYC).", "Together these used 24 vCPU-minutes."]}}